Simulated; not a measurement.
{"formula": "SrSnO3", "space_group": "I4/mcm", "property": "core-level binding energy in X-ray photoemission", "of": {"line": "O 1s"}, "method": {"name": "HSE06 without the valence electrons' spin–orbit coupling, with a core electron taken out of one atom in a supercell of 80 atoms, and the valence electrons relaxed (ΔSCF)", "program": "dft", "known_error": "In our tests without moments, this calculation in HSE06 missed 25 measured lines of B to Ti by 0.45 eV on average, mostly on the low side."}, "notes": ["The hole leaves the supercell charged. The DFT code adds 0.52 eV for its periodic images, with the electrons' permittivity of 3.9 to 4.0 that it gives in r²SCAN.", "Counted from the valence band's top, an energy tells as much of that top as of the atom's charge, and a spectrum that is counted from the Fermi level would lie higher.", "The sites of O are numbered as the structure lists them, and a value without a site is the mean over its atoms.", "The energies are the calculation's own, with no measured line to set their scale. In the supercell, the DFT code's search for a lower state of the electrons was off. Satellites, vibrations and surfaces are left out.", "The remaining notes are on the crystal's structure and ground state.", "A real form can lie above another if it is made at high pressure or temperature. DFT can also misrank two forms, as r²SCAN puts rutile above anatase, and hcp Co above bcc.", "The gap in r²SCAN is typically 20 to 30% too narrow, by our tests."], "structure": {"cell": {"a": 5.675, "c": 8.225}, "sites": [["Sr", "4b", 0, 0.5, 0.25], ["Sn", "4c", 0, 0, 0], ["O", "4a", 0, 0, 0.25], ["O", "8h", 0.1979, 0.6979, 0]], "relaxed_in": "r²SCAN", "starting_structure": "a calculated one from the Materials Project"}, "values": {"binding_energy_from_the_valence_band_top_eV": 526.41, "binding_energy_from_the_valence_band_top_by_site_eV": {"O1": 526.44, "O2": 526.39}, "counted_from": "the valence band's top"}, "ground_state": {"method": "r²SCAN", "program": "dft", "energy_above_hull_meV_per_atom": 7, "magnetic_order": "none"}, "notes_on_the_results": {"notes": ["The same calculation in plain r²SCAN gives a mean of 527.88 eV. Part of that difference is the core's own, and alike in all of the element's crystals.", "The remaining notes are on the crystal's structure and ground state.", "The crystal lies 7 meV per atom above another structure of this formula, a measured one (COD 9014162) in space group Pnma."]}, "run_times": {"this_property": ["HSE06 single point (10 atoms, 32 k-points): 5 s on 16 vCPUs (AMD EPYC).", "r²SCAN DFPT permittivity and Born charges with their ground state (10 atoms, 5×5×5 k-mesh, 5×5×5 k-mesh for the density and further k-points of its own for the field's response): 6 s on 16 vCPUs (AMD EPYC).", "pydefect, image-charge correction: 1 s on 4 vCPUs (AMD EPYC).", "HSE06 ΔSCF core-level binding energy from a ground state and a spin-polarised core-hole run, 2 runs (80 atoms, 4 k-points): 6.3 to 29 min each on 32 vCPUs (AMD EPYC).", "r²SCAN single point (10 atoms, 32 k-points): 3 s on 4 vCPUs (AMD EPYC).", "r²SCAN ΔSCF core-level binding energy from a ground state and a spin-polarised core-hole run, 2 runs (80 atoms, 4 k-points): 34 s to 2.1 min each on 16 vCPUs.", "Together these used 19 vCPU-hours."]}}